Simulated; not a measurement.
{"formula": "V2O3F3", "space_group": "P1", "property": "band gap and magnetic moments under pressure", "method": {"name": "r²SCAN+U (U = 1 eV on V), from cells of slightly less and more volume with the shape and atoms relaxed, at 0 K", "program": "dft", "known_error": "In our tests of r²SCAN on nine mostly stiff crystals without moments, the gap's dE/d ln V was on average 1.0 eV from the measured one and its dE/dP 7 meV per GPa, though a soft crystal's error per GPa can be many times that, and those tests say nothing of a magnet's slopes."}, "notes": ["The remaining notes are on the crystal's structure and ground state.", "r²SCAN+U can choose the wrong magnetic order, or give one to a crystal that really has none.", "A U can give moments to a compound with one d electron that really has none, as it does the metal SrVO₃, and VO₂, whose ions really pair."], "caution": "Some of these results are doubtful; see the notes after them.", "structure": {"cell": {"a": 5.115, "b": 5.159, "c": 12.969, "alpha": 90.03, "beta": 90.36, "gamma": 119.58}, "sites": [["V", "1a", 0, 0, 0], ["V", "1a", 0.0187, 0.002, 0.4947], ["V", "1a", 0.3248, 0.6355, 0.8377], ["V", "1a", 0.3983, 0.6667, 0.3248], ["V", "1a", 0.7056, 0.3033, 0.655], ["V", "1a", 0.7373, 0.3437, 0.172], ["O", "1a", 0.0195, 0.4374, 0.2545], ["O", "1a", 0.0618, 0.5898, 0.7571], ["O", "1a", 0.1563, 0.3508, 0.9184], ["O", "1a", 0.3949, 0.1112, 0.5905], ["O", "1a", 0.5962, 0.5869, 0.246], ["O", "1a", 0.7295, 0.9159, 0.4186], ["O", "1a", 0.7409, 0.7885, 0.9186], ["O", "1a", 0.8172, 0.0989, 0.0829], ["O", "1a", 0.9518, 0.2473, 0.5897], ["F", "1a", 0.1527, 0.758, 0.4256], ["F", "1a", 0.3123, 0.9247, 0.9209], ["F", "1a", 0.311, 0.3419, 0.4198], ["F", "1a", 0.4012, 0.2574, 0.0816], ["F", "1a", 0.4422, 0.0114, 0.2521], ["F", "1a", 0.4932, 0.4619, 0.7548], ["F", "1a", 0.6331, 0.03, 0.7586], ["F", "1a", 0.8069, 0.6765, 0.5922], ["F", "1a", 0.985, 0.6836, 0.0815]], "relaxed_in": "r²SCAN+U (U = 1 eV on V)", "starting_structure": "a calculated one from the Materials Project"}, "values": {"gap_slope_with_pressure_meV_per_GPa": -43.5, "gap_slope_with_log_volume_eV": 1.11, "least_direct_gap_slope_with_log_volume_eV": 0.94, "log_moment_slope_with_log_volume": 0.2, "hydrostatic_bulk_modulus_GPa": 25.5}, "ground_state": {"method": "r²SCAN+U", "program": "dft", "energy_above_hull_meV_per_atom": 11, "band_gap_eV": 1.41, "magnetic_order": "antiferromagnetic"}, "notes_on_the_results": {"notes": ["With 2% less and more volume (steps of 0.02 in ln V), and the shape and atoms relaxed, in the same magnetic order, the pressure changes by +0.53 and −0.49 GPa, which is a bulk modulus of 25.5 GPa. Each 1% of volume changes a by 0.50%, b by 0.48% and c by 0.01%, and the angles too.", "The r²SCAN+U gap changes by −23 meV when squeezed and by +22 meV when stretched, so dE/d ln V is 1.11 eV and dE/dP is −43.5 meV per GPa.", "The least direct gap changes by −20 meV when squeezed and by +17 meV when stretched, so its dE/d ln V is 0.94 eV and its dE/dP is −36.9 meV per GPa.", "The integral of the spin density's size, which is 0.19 μB per atom, changes by −0.40% when squeezed and by +0.41% when stretched, so d ln m/d ln V is 0.20.", "A slope of under 1 eV in the volume is within the method's error, so even its sign is unsure.", "The remaining notes are on the crystal's structure and ground state.", "Another structure of this formula, one built by analogy in space group P-1, is large and not calculated here, and lies about 6 meV per atom below the crystal by learned potentials' estimate. The estimate rests on a structure that a learned potential relaxed, and DFT didn't."]}, "run_times": {"this_property": ["r²SCAN+U relaxation in a fixed cell, 9 runs (48 atoms, 90 k-points, spin-polarised): from 3.9 min (5 steps) to 6.4 min (9 steps) on 16 vCPUs (AMD EPYC), summing to 49 min.", "r²SCAN+U single point with band energies, 3 runs (48 atoms, 90 k-points, bands at 45 k-points, spin-polarised): 2.3 to 3.1 min each on 16 vCPUs (AMD EPYC), summing to 8.1 min.", "Together these used 15 vCPU-hours."]}}